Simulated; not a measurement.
{"formula": "Nb2V3W", "space_group": "R-3m", "property": "optical response and colour of a metal", "method": {"name": "r²SCAN", "program": "dft", "known_error": "In our tests on 21 metals, its reflectance near 633 nm missed the measured one by 4 percentage points in the median, but by 19 to 28 in copper, TiN and AuAl₂, and in an earlier test by 38 in VN."}, "notes": ["The spectrum is that of independent particles, without local fields or spin–orbit coupling. The free electrons' damping isn't calculated, but taken as 0.1 eV. The transitions between bands are smeared by 0.1 eV, and their lifetimes, which would smooth peaks and dips, are left out.", "A reflectance is a flat surface's at normal incidence, and the colour is that of its mirror reflection in daylight. They and ε are means over polarisations. The film is free-standing and has that mean ε, and the sunlight is AM1.5G. The sphere is far smaller than the wavelength, and a value for a range is a mean over photon energy.", "The lowest plasmon is taken as the first energy at which ε₁ rises through zero with an ε₂ under 2, or under 5 if that zero is sharp. The strongest peak of energy loss can lie far higher. Over 8 eV ε₁ often grazes zero, so the plasmon can be many eV wide, and another zero could have counted. Its energy hasn't been tested against measurement."], "values": {"unscreened_plasma_energy_of_free_electrons_eV": 3.2, "least_unscreened_plasma_energy_over_polarisations_eV": 2.9, "polarisation_of_plasmon_and_onset": "along c", "lowest_plasmon_eV": 10.32, "interband_onset_eV": null, "reflectance_percent": {"450 nm": 63, "550 nm": 63, "633 nm": 62, "650 nm": 62}, "permittivity_at_633_nm": {"ε1": 4.9, "ε2": 38}, "interband_ε2": {"0.5 eV": 54, "0.75 eV": 47, "1 eV": 41, "1.25 eV": 41, "1.5 eV": 41, "2 eV": 37, "3 eV": 17, "5 eV": 17}, "colour_CIELAB": {"L*": 83, "a*": -1, "b*": 1, "C*": 1}, "sunlight_absorbed_by_an_opaque_piece_percent": 39, "daylight_through_a_10_nm_film_percent": 11, "width_of_hyperbolic_range_eV": 0.0, "absorption_of_a_small_sphere_in_water_um2_per_um3": {"400 to 700 nm": 9.6, "700 to 1350 nm": 2.8}, "mean_interband_ε2_from_800_to_2500_nm": 44}, "structure": {"cell": {"a": 5.097, "c": 12.538}, "sites": [["Nb", "6c", 0, 0, 0.3755], ["V", "9d", 0.5, 0, 0.5], ["W", "3a", 0, 0, 0]], "relaxed_in": "r²SCAN", "starting_structure": "a calculated one from the Alexandria database"}, "ground_state": {"method": "r²SCAN", "program": "dft", "energy_above_hull_meV_per_atom": 0, "magnetic_order": "none"}, "notes_on_the_results": {"notes": ["The free electrons' plasma energy is 3.20 eV (2.9 across c and 3.7 along c). The plasmon is given for light polarised along c, where the crystal conducts best. That polarisation's ε₁ first rises through zero at 0.62 eV, but with an ε₂ of 49 that is too damped to count as a plasmon. The lowest zero that is sharp, or has little loss, is the plasmon at 10.32 eV.", "Up to 8 eV, the mean ε₂ of the transitions between bands has a local peak of 22 at 4.7 eV. For light polarised along c, the ε₂ of the transitions between bands is already over 1 at 0.3 eV, the lowest energy that is looked at, so no onset is given. A clear window, in which it stays under 1 just above the plasmon, is looked for only where the plasmon lies under 5 eV.", "The absorption of a small sphere of it in water has no strong, clear peak between 0.5 and 5 eV, but rises to 27 μm² per μm³ by 5 eV. The sphere's plasmon needs ε₁ near −3.5 and a small ε₂.", "From 3.94 eV to 4.23 eV, ε₁ is negative for one polarisation and positive for another, and that is the widest of several such stretches. But to count as hyperbolic it has to be larger in size than ε₂ in both, and no such range is 0.05 eV wide. Within that stretch it comes nearest at 3.95 eV, where ε is 0.18 + 17i across c and −0.23 + 19i along c."]}, "run_times": {"this_property": ["r²SCAN single point with independent-particle optics (6 atoms, 9×9×9 k-mesh, 99 bands, k·p interpolation between the k-points): 97 s on 4 vCPUs (AMD EPYC)."]}}